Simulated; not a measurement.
{"formula": "Ti2AgAl3", "space_group": "R-3m", "property": "magnetic moments under pressure", "method": {"name": "r²SCAN, from cells of slightly less and more volume with the shape and atoms relaxed, at 0 K", "program": "dft", "known_error": "In our tests of r²SCAN on three strongly magnetic metals, the net moment's fall with pressure was within 12% of the measured one in two of them, but three times too small in YFe₂, and in 29 crystals whose d ln m/d ln V was 1 or more, another meta-GGA found no magnetic order in half, and typically differed by a factor of two in the rest."}, "notes": ["The remaining notes are on the crystal's structure and ground state.", "r²SCAN can give a metal moments that are too large, or that the real one lacks, and can choose the wrong order."], "structure": {"cell": {"a": 5.231, "c": 12.339}, "sites": [["Ti", "6c", 0, 0, 0.3807], ["Ag", "3a", 0, 0, 0], ["Al", "9d", 0.5, 0, 0.5]], "relaxed_in": "r²SCAN", "starting_structure": "a guess, made by putting other elements into a known structure and scaling its cell"}, "values": {"log_moment_slope_with_log_volume": 1.05, "hydrostatic_bulk_modulus_GPa": 120}, "ground_state": {"method": "r²SCAN", "program": "dft", "energy_above_hull_meV_per_atom": 63, "magnetic_order": "ferromagnetic"}, "notes_on_the_results": {"notes": ["With 2% less and more volume (steps of 0.02 in ln V), and the shape and atoms relaxed, in the same magnetic order, the pressure changes by +2.50 and −2.29 GPa, which is a bulk modulus of 120 GPa. Each 1% of volume changes a by 0.36% and c by 0.29%.", "The integral of the spin density's size, which is 0.35 μB per atom, changes by −2.11% when squeezed and by +2.11% when stretched, so d ln m/d ln V is 1.05. The net moment changes by −0.027 and +0.026 μB per formula unit."]}, "run_times": {"this_property": ["r²SCAN relaxation in a fixed cell, 5 runs (6 atoms, 1,024 k-points, spin-polarised): from 10 s (1 step) to 15 s (3 steps) on 16 vCPUs (AMD EPYC), summing to 62 s."]}}